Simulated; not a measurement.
{"formula": "C2H12Fe2N2O10P2", "space_group": "P2_1/c", "property": "electric field gradients and quadrupole couplings", "method": {"name": "r²SCAN+U+rVV10 (U = 2.5 eV on Fe)", "program": "dft", "known_error": "In our tests on 74 crystals, none a known magnet or with a U, 83 quadrupole couplings lay typically 10% from the measured ones, but small ones can be far off, and in four salts with nearly degenerate d orbitals Fe's Mössbauer splittings were mostly 1.6 to 3 times too large."}, "notes": ["The gradients are for atoms at rest. Vzz is the tensor's principal value of largest size. A coupling is the size of eQVzz/h, for the isotope's tabulated quadrupole moment Q (Stone, IAEA, INDC(NDS)-0833, 2021). A site's number counts its element's sites in the structure's order.", "The gradients are those of the magnetic state, whose order, uneven filling of the orbitals or slight distortion can give a site a gradient or an asymmetry that the structure's symmetry forbids. Where it makes a site's atoms differ, the largest is given. An NQR line leaves out the hyperfine field of that order, which would split it.", "Our tests had no ²H, and no ¹⁴N in a molecule. Where water or a CH₃, NH₃ or NH₄ group turns, a measured coupling is an average, and can be far smaller.", "The remaining notes are on the crystal's structure and ground state.", "In our tests on oxides, the gap in r²SCAN with a U missed measured ones by 0.5 eV on average, and was about as often too wide as too narrow.", "r²SCAN+U+rVV10 can choose the wrong magnetic order, or give one to a crystal that really has none."], "caution": "Some of these results are doubtful; see the notes after them.", "structure": {"cell": {"a": 4.491, "b": 6.125, "c": 18.371, "beta": 94.3}, "sites": [["N", "4e", 0.0557, 0.2344, 0.4524], ["H", "4e", 0.0946, 0.6067, 0.0623], ["H", "4e", 0.1435, 0.2194, 0.9048], ["H", "4e", 0.2198, 0.659, 0.4681], ["H", "4e", 0.221, 0.1751, 0.4897], ["H", "4e", 0.2735, 0.5237, 0.5545], ["H", "4e", 0.3688, 0.614, 0.6897], ["Fe", "4e", 0.0039, 0.6411, 0.2542], ["C", "4e", 0.108, 0.5886, 0.5135], ["P", "4e", 0.4919, 0.1, 0.6539], ["O", "4e", 0.1542, 0.6136, 0.6933], ["O", "4e", 0.2361, 0.1055, 0.7083], ["O", "4e", 0.3211, 0.105, 0.3257], ["O", "4e", 0.3254, 0.6888, 0.3333], ["O", "4e", 0.3588, 0.0832, 0.576]], "relaxed_in": "r²SCAN+U+rVV10 (U = 2.5 eV on Fe)", "starting_structure": "a measured one from the Crystallography Open Database"}, "values": {"sites": {"N": {"Vzz_1e21_V_per_m2": 2.84, "asymmetry": 0.37, "Vzz_axis": "towards a neighbouring C", "isotope": "14N", "quadrupole_coupling_size_MHz": 1.4, "highest_NQR_line_MHz": 1.18}, "H1": {"Vzz_1e21_V_per_m2": 2.01, "asymmetry": 0.0, "isotope": "2H", "quadrupole_coupling_size_MHz": 0.139, "highest_NQR_line_MHz": 0.104}, "H2": {"Vzz_1e21_V_per_m2": 3.02, "asymmetry": 0.01, "isotope": "2H", "quadrupole_coupling_size_MHz": 0.209, "highest_NQR_line_MHz": 0.157}, "H3": {"Vzz_1e21_V_per_m2": 2.56, "asymmetry": 0.08, "isotope": "2H", "quadrupole_coupling_size_MHz": 0.177, "highest_NQR_line_MHz": 0.136}, "H4": {"Vzz_1e21_V_per_m2": 2.55, "asymmetry": 0.03, "isotope": "2H", "quadrupole_coupling_size_MHz": 0.176, "highest_NQR_line_MHz": 0.133}, "H5": {"Vzz_1e21_V_per_m2": 2.64, "asymmetry": 0.06, "isotope": "2H", "quadrupole_coupling_size_MHz": 0.182, "highest_NQR_line_MHz": 0.14}, "H6": {"Vzz_1e21_V_per_m2": 4.03, "asymmetry": 0.01, "isotope": "2H", "quadrupole_coupling_size_MHz": 0.279, "highest_NQR_line_MHz": 0.209}, "Fe": {"Vzz_1e21_V_per_m2": 4.41, "asymmetry": 0.48}, "C": {"Vzz_1e21_V_per_m2": 3.34, "asymmetry": 0.39}, "P": {"Vzz_1e21_V_per_m2": 2.73, "asymmetry": 0.97}, "O1": {"Vzz_1e21_V_per_m2": 10.3, "asymmetry": 0.53, "isotope": "17O", "quadrupole_coupling_size_MHz": 6.39, "highest_NQR_line_MHz": 1.83}, "O2": {"Vzz_1e21_V_per_m2": 8.94, "asymmetry": 0.81, "isotope": "17O", "quadrupole_coupling_size_MHz": 5.54, "highest_NQR_line_MHz": 1.51}, "O3": {"Vzz_1e21_V_per_m2": 8.79, "asymmetry": 0.35, "isotope": "17O", "quadrupole_coupling_size_MHz": 5.44, "highest_NQR_line_MHz": 1.59}, "O4": {"Vzz_1e21_V_per_m2": 8.73, "asymmetry": 0.34, "isotope": "17O", "quadrupole_coupling_size_MHz": 5.4, "highest_NQR_line_MHz": 1.59}, "O5": {"Vzz_1e21_V_per_m2": 8.22, "asymmetry": 0.24, "isotope": "17O", "quadrupole_coupling_size_MHz": 5.09, "highest_NQR_line_MHz": 1.51}}}, "ground_state": {"method": "r²SCAN+U+rVV10", "program": "dft", "energy_above_hull_meV_per_atom": 60, "magnetic_order": "antiferromagnetic"}, "notes_on_the_results": {"notes": ["By Löwdin's projections, N's p orbital along the axis of Vzz holds 1.25 electrons, and the two across it 1.42 each on average. These counts move charge from anions to cations, so they compare only between sites with like neighbours, and to about 0.03 electron. In our tests an imbalance of under 0.2 electron followed the gradient poorly.", "Where the asymmetry is near 1, Vzz's sign and axis say little."]}, "run_times": {"this_property": ["r²SCAN+U+rVV10 single point with electric field gradients (60 atoms, 72 k-points, spin-polarised): 91 s on 16 vCPUs (AMD EPYC).", "r²SCAN+U+rVV10 single point (60 atoms, 72 k-points, spin-polarised): 1.9 min on 16 vCPUs (AMD EPYC).", "Together these used 55 vCPU-minutes."]}}